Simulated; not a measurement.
{"formula": "Li2PbGeS4", "space_group": "I-42m", "property": "a U for most anions' p and metals' d shells, and the gap", "method": {"name": "ACBN0, starting from the crystal as relaxed in r²SCAN", "program": "Octopus 16.4; Quantum ESPRESSO 7.5", "run_in": "PBEsol+U by ACBN0", "as_run": ["Octopus calculated a U, less its J, for each shell below, from its own orbitals and occupations by ACBN0, self-consistently in PBEsol, without spin or spin–orbit coupling and with no atom moved."], "by_quantity": ["band gap: PBEsol with ACBN0's U's"], "in_general": "ACBN0 gives most anions' p shells and most metals' filled or filling d shells a U, from their Hartree–Fock energy, self-consistently in PBEsol without spin–orbit coupling. Its orbitals aren't orthogonalised, which can change gaps by 1 eV. A magnet starts from its ground state's order, and its orbitals' states aren't searched. On 67 crystals, four magnetic, our tests missed measured gaps by 0.5 eV on average, and by up to 2.4. Octopus calculates the U's and the bands, and Quantum ESPRESSO checks the gap with the same U's. Our own scripts read the gaps from them."}, "notes": ["Octopus calculated a U, less its J, for each shell below, from its own orbitals and occupations by ACBN0, self-consistently in PBEsol, without spin or spin–orbit coupling and with no atom moved.", "Hubbard U: Ge 3d 20.74, Pb 5d 14.70 and S 3p 4.57 eV. No other shell gets one. A state counts towards a U by its share on that shell, so the U is smaller, often by half, where the shell's band mixes with another.", "The band edges were sought on the k-mesh, and at the ground state's own edges and nearest valleys."], "structure": {"cell": {"a": 6.523, "c": 7.871}, "sites": [["Li", "4d", 0, 0.5, 0.25], ["Pb", "2a", 0, 0, 0], ["Ge", "2b", 0, 0, 0.5], ["S", "8i", 0.197, 0.197, 0.3388]], "relaxed_in": "r²SCAN", "starting_structure": "a measured one from the Crystallography Open Database"}, "values": {"band_gap_by_ACBN0_in_eV": 3.14, "mean_U_of_the_most_electronegative_anion's_p_shell_by_ACBN0_in_eV": 4.6}, "notes_on_the_results": {"notes": ["Band gap: those U's give 3.14 eV (Quantum ESPRESSO, which checks it, gives 3.16 eV). It is indirect, and the least direct one is 3.31 eV. In plain PBEsol, on the same structure, the gap is 2.15 eV."]}, "run_times": {"this_calculation": ["Octopus, PBEsol ACBN0 self-consistent DFT+U ground state with a second run without U (8 atoms, 4×4×4 k-mesh, 36×36×36 real-space grid): 8.1 min on 16 vCPUs (Intel Xeon)."]}}